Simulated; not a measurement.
{"material": "amorphous P₂Ti₂O₉ on 4H-SiC", "family": "amorphous insulators on GaN and silicon carbide", "design": {"channel": "4H-SiC", "host": "P", "guest": "Ti", "share": 0.5, "nitrogen": 0}, "what": "one cell of amorphous P₂Ti₂O₉", "formula": "Ti16O72P16", "method": "Quenched from the melt with the learned potential PET-MAD, which also gave the vibrations, and relaxed with its cell in r²SCAN (our DFT code). The gap with vibrations is from one snapshot, so its difference from the gap at rest is noisy. A gap is at Γ. It passes over one filled level for every 20 anions, and up to as many empty ones that are spread over fewer than ten atoms. The optical permittivity is from r²SCAN in VASP.", "check_against_measurements": {"summary": "Barriers for holes were compared with 18 photoemission values from three groups, mostly of simple oxides on GaN. A change of insulator within one group's values was 0.63 eV off, against 1.03 eV for predicting no change, but among the metal oxides alone it was hardly better than predicting no change. Barriers for electrons failed the same check (1.6 eV off, no better than no change), and oxynitrides, the interface's own dipole and the other properties are unchecked.", "properties": {"barrier for holes": {"bar": "missed, with an error in a change of 0.63 eV, where 0.5 was allowed and predicting no change gives 1.03", "least_change_taken_as_resolved": "0.65 eV"}}, "failed": {"barrier for electrons": "an error in a change of 1.63 eV, against a bar of 0.50 and 1.60 for predicting no change"}}, "known_limit": "Against 12 measured cases on GaN and SiC, ten of this method's conduction edges were within about 0.8 eV, as often high as low. MgO's was about 3 eV too low, and that of an oxide of Al and Ti 1.5 eV too high. So a change in the barrier for electrons between insulators was no better than predicting none.", "caveats": ["By our own rule, a cell is partly crystallised if its cations' strongest Bragg peak is over half a perfect crystal's. Glassy ones have 0.15 to 0.4 of it, and some lie between.", "The hybrid's gaps of these glasses can miss those of real films by about 2 eV either way. Silica's is 9.9 eV against a measured 8.9 (Afanas'ev and Stesmans, 2000), and MgO's barriers on GaN are 2.3 eV for holes and 0.1 for electrons, against a measured 1.2 and 2.8 (Supardan and colleagues, 2019)."], "quench_ps": 14.7, "partly_crystallised": false, "density_g_cm3": 2.578, "optical_permittivity_zz": 3.107, "gap_ev": {"r2scan": 3.496, "hse06": 4.802, "dielectric_dependent_pbe0": 6.309, "dielectric_dependent_pbe0_with_vibrations": 5.954}, "cations": {"P": {"anions_around": 4.0, "median_bond_angstrom": 1.537}, "Ti": {"anions_around": 5.125, "median_bond_angstrom": 1.909}}, "largest_force_left_ev_angstrom": 0.04, "structure_from_learned_potential": {"lattice_angstrom": [[11.599, 0.0, 0.0], [0.0, 11.599, 0.0], [0.0, 0.0, 11.599]], "sites_fractional": [["O", 0.5572, 0.9597, 0.9852], ["P", 0.556, 0.0757, 0.6595], ["Ti", 0.5097, 0.8019, 0.9797], ["O", 0.888, 0.6431, 0.2379], ["P", 0.4292, 0.1004, 0.2143], ["O", 0.5225, 0.984, 0.565], ["O", 0.2923, 0.3277, 0.7344], ["P", 0.8322, 0.3536, 0.0624], ["O", 0.706, 0.7468, 0.305], ["O", 0.9414, 0.4565, 0.5948], ["Ti", 0.6244, 0.2899, 0.2316], ["O", 0.1001, 0.5671, 0.856], ["O", 0.0448, 0.7613, 0.7436], ["O", 0.5361, 0.1578, 0.1663], ["O", 0.8251, 0.9423, 0.5985], ["Ti", 0.1715, 0.8449, 0.6724], ["O", 0.3439, 0.6642, 0.3108], ["O", 0.2818, 0.2912, 0.5194], ["Ti", 0.3979, 0.2949, 0.3873], ["O", 0.8905, 0.6014, 0.7616], ["O", 0.7148, 0.4248, 0.5515], ["P", 0.7938, 0.0942, 0.2786], ["O", 0.4704, 0.7248, 0.8379], ["O", 0.6707, 0.1264, 0.6297], ["O", 0.1824, 0.9887, 0.0138], ["O", 0.671, 0.4071, 0.3403], ["O", 0.4553, 0.1548, 0.6793], ["O", 0.0519, 0.5446, 0.0588], ["O", 0.9532, 0.091, 0.5422], ["O", 0.8786, 0.237, 0.019], ["Ti", 0.9307, 0.9401, 0.4821], ["Ti", 0.5437, 0.6258, 0.6016], ["Ti", 0.8086, 0.794, 0.9452], ["O", 0.2697, 0.3579, 0.3079], ["O", 0.8481, 0.9374, 0.9921], ["O", 0.3547, 0.8777, 0.9505], ["O", 0.8372, 0.8084, 0.7869], ["Ti", 0.82, 0.5627, 0.5788], ["O", 0.8932, 0.7156, 0.5944], ["P", 0.9196, 0.7278, 0.7219], ["O", 0.5696, 0.0028, 0.777], ["O", 0.0448, 0.0044, 0.3546], ["O", 0.4482, 0.1319, 0.9023], ["O", 0.7046, 0.3355, 0.1034], ["O", 0.0782, 0.8909, 0.5664], ["Ti", 0.3228, 0.1824, 0.7986], ["P", 0.227, 0.8938, 0.9341], ["O", 0.4958, 0.7755, 0.585], ["O", 0.7034, 0.1834, 0.3217], ["Ti", 0.9972, 0.5366, 0.2045], ["P", 0.9696, 0.3566, 0.6775], ["O", 0.1207, 0.6398, 0.2708], ["Ti", 0.9526, 0.536, 0.9012], ["Ti", 0.8433, 0.0919, 0.6508], ["O", 0.1536, 0.296, 0.1348], ["P", 0.4334, 0.8814, 0.5367], ["O", 0.9131, 0.1697, 0.2907], ["O", 0.1984, 0.9337, 0.8093], ["Ti", 0.8206, 0.0888, 0.9638], ["O", 0.8138, 0.6036, 0.4302], ["O", 0.0683, 0.4194, 0.297], ["O", 0.549, 0.5365, 0.4701], ["O", 0.2255, 0.1926, 0.9183], ["O", 0.2643, 0.6043, 0.1167], ["Ti", 0.4053, 0.8138, 0.2523], ["P", 0.152, 0.326, 0.263], ["O", 0.3194, 0.9036, 0.5935], ["O", 0.8987, 0.404, 0.1637], ["P", 0.6205, 0.4213, 0.4615], ["O", 0.8068, 0.9994, 0.3651], ["O", 0.9827, 0.3926, 0.8011], ["Ti", 0.1825, 0.6205, 0.9721], ["P", 0.0343, 0.1105, 0.2847], ["O", 0.6826, 0.6236, 0.6507], ["P", 0.3715, 0.6504, 0.7888], ["P", 0.2396, 0.672, 0.2276], ["P", 0.2211, 0.274, 0.6318], ["O", 0.0968, 0.3219, 0.6256], ["O", 0.8632, 0.0833, 0.8159], ["O", 0.1165, 0.2104, 0.3315], ["O", 0.6644, 0.1327, 0.9269], ["P", 0.558, 0.0605, 0.9039], ["O", 0.4305, 0.8716, 0.4076], ["O", 0.4787, 0.3437, 0.267], ["Ti", 0.1894, 0.1437, 0.0637], ["O", 0.3232, 0.1395, 0.143], ["O", 0.2194, 0.1469, 0.6751], ["O", 0.7778, 0.071, 0.1528], ["O", 0.8999, 0.6749, 0.9698], ["P", 0.8222, 0.709, 0.3392], ["O", 0.4338, 0.9709, 0.2086], ["O", 0.4051, 0.1406, 0.3408], ["O", 0.8323, 0.4414, 0.9648], ["O", 0.5274, 0.3272, 0.4848], ["O", 0.0633, 0.0934, 0.1579], ["O", 0.4795, 0.7603, 0.1267], ["O", 0.9067, 0.7979, 0.388], ["O", 0.2524, 0.8063, 0.2007], ["O", 0.2785, 0.7171, 0.7241], ["O", 0.4323, 0.5669, 0.703], ["O", 0.8867, 0.2592, 0.6621], ["O", 0.321, 0.5844, 0.8919], ["O", 0.1634, 0.7795, 0.9615], ["O", 0.6581, 0.7583, 0.9672]]}, "structure_after_r2scan": {"lattice_angstrom": [[11.387, -0.007, 0.221], [-0.007, 11.814, -0.389], [0.221, -0.389, 11.571]], "sites_fractional": [["O", 0.5503, 0.9638, 0.9759], ["P", 0.5564, 0.0777, 0.657], ["Ti", 0.5088, 0.8068, 0.9729], ["O", 0.8814, 0.6491, 0.2279], ["P", 0.4194, 0.0879, 0.2201], ["O", 0.5247, 0.9884, 0.5561], ["O", 0.282, 0.324, 0.7449], ["P", 0.8246, 0.3573, 0.0599], ["O", 0.7057, 0.7351, 0.3506], ["O", 0.9458, 0.4472, 0.5929], ["Ti", 0.6365, 0.2562, 0.2281], ["O", 0.0962, 0.5628, 0.8539], ["O", 0.0568, 0.7493, 0.737], ["O", 0.5395, 0.1239, 0.1756], ["O", 0.8279, 0.9439, 0.5849], ["Ti", 0.1774, 0.843, 0.6725], ["O", 0.3418, 0.6591, 0.3001], ["O", 0.2823, 0.2783, 0.5275], ["Ti", 0.3963, 0.2929, 0.3875], ["O", 0.8902, 0.6039, 0.7608], ["O", 0.7207, 0.4274, 0.5351], ["P", 0.7903, 0.1074, 0.3012], ["O", 0.4806, 0.7261, 0.8283], ["O", 0.6737, 0.1271, 0.6294], ["O", 0.1726, 0.9863, 0.0232], ["O", 0.6757, 0.3915, 0.3257], ["O", 0.4551, 0.1575, 0.6833], ["O", 0.0409, 0.5457, 0.0563], ["O", 0.9687, 0.0889, 0.5498], ["O", 0.8814, 0.2477, 0.0019], ["Ti", 0.9498, 0.9374, 0.4805], ["Ti", 0.5537, 0.6341, 0.584], ["Ti", 0.8153, 0.8097, 0.9472], ["O", 0.269, 0.3725, 0.3264], ["O", 0.8434, 0.9591, 0.9981], ["O", 0.3484, 0.871, 0.9514], ["O", 0.8509, 0.8142, 0.7883], ["Ti", 0.8306, 0.5566, 0.5699], ["O", 0.9018, 0.7086, 0.5931], ["P", 0.9272, 0.723, 0.7205], ["O", 0.5665, 0.0046, 0.769], ["O", 0.0552, 0.0166, 0.3528], ["O", 0.4428, 0.1336, 0.9059], ["O", 0.697, 0.3281, 0.0982], ["O", 0.0818, 0.888, 0.5689], ["Ti", 0.3189, 0.1848, 0.8048], ["P", 0.2189, 0.8905, 0.9393], ["O", 0.5075, 0.7843, 0.5832], ["O", 0.6896, 0.1789, 0.3613], ["Ti", 0.989, 0.5342, 0.2036], ["P", 0.9607, 0.3529, 0.6768], ["O", 0.1153, 0.6319, 0.2729], ["Ti", 0.9431, 0.5414, 0.9036], ["Ti", 0.8472, 0.0918, 0.6478], ["O", 0.1671, 0.2985, 0.1456], ["P", 0.4415, 0.8807, 0.5327], ["O", 0.9104, 0.1804, 0.328], ["O", 0.1928, 0.928, 0.8158], ["Ti", 0.8234, 0.1004, 0.9523], ["O", 0.8479, 0.592, 0.4207], ["O", 0.0603, 0.4235, 0.3011], ["O", 0.5622, 0.5402, 0.452], ["O", 0.2148, 0.1863, 0.9254], ["O", 0.2582, 0.5979, 0.1068], ["Ti", 0.4002, 0.8074, 0.2483], ["P", 0.1538, 0.3353, 0.2743], ["O", 0.3233, 0.9033, 0.5921], ["O", 0.892, 0.4017, 0.1649], ["P", 0.6248, 0.4208, 0.4474], ["O", 0.8129, 0.9953, 0.3466], ["O", 0.9662, 0.3967, 0.8009], ["Ti", 0.1791, 0.6225, 0.9671], ["P", 0.0331, 0.1239, 0.2971], ["O", 0.6908, 0.6267, 0.639], ["P", 0.378, 0.6558, 0.777], ["P", 0.2342, 0.665, 0.2238], ["P", 0.2177, 0.2642, 0.6394], ["O", 0.0896, 0.3057, 0.6333], ["O", 0.8746, 0.0813, 0.8069], ["O", 0.1194, 0.2225, 0.3403], ["O", 0.6633, 0.1317, 0.9228], ["P", 0.5532, 0.0618, 0.8997], ["O", 0.4397, 0.8602, 0.4033], ["O", 0.4835, 0.3137, 0.2626], ["Ti", 0.1861, 0.1439, 0.0718], ["O", 0.324, 0.1328, 0.1427], ["O", 0.2183, 0.1417, 0.6816], ["O", 0.7689, 0.1274, 0.1738], ["O", 0.9004, 0.688, 0.9691], ["P", 0.8305, 0.7037, 0.349], ["O", 0.4084, 0.9603, 0.2122], ["O", 0.3902, 0.1351, 0.3463], ["O", 0.823, 0.4513, 0.9752], ["O", 0.5232, 0.3403, 0.4822], ["O", 0.0481, 0.1123, 0.1651], ["O", 0.4789, 0.7584, 0.1162], ["O", 0.9188, 0.7953, 0.3886], ["O", 0.2427, 0.7957, 0.2035], ["O", 0.2878, 0.7243, 0.7179], ["O", 0.4385, 0.5728, 0.6836], ["O", 0.8715, 0.2612, 0.6592], ["O", 0.3216, 0.5948, 0.878], ["O", 0.1532, 0.7785, 0.9624], ["O", 0.664, 0.7718, 0.9611]]}, "run_times": ["r²SCAN and HSE06 on the channel's crystal in our DFT code (8 atoms): 8 s on 16 vCPUs (Intel Xeon).", "melt, quench and vibrations of the glass with PET-MAD, 6 runs (104 atoms): 1,196 to 1,385 s each on 4 vCPUs (Intel Xeon).", "r²SCAN relaxation of the glass in our DFT code, 6 runs (104 atoms): 151 to 1,055 s each on 16 vCPUs (AMD EPYC, Intel Xeon).", "levels of the glass in our DFT code, once with HSE06 and twice with dielectric-dependent PBE0, 6 runs (104 atoms): 420 to 605 s each on 16 vCPUs (AMD EPYC, Intel Xeon).", "melt and quench of the insulator on the channel with PET-MAD, 10 runs (284 atoms): 857 to 1,917 s each on 16 vCPUs (AMD EPYC, Intel Xeon).", "r²SCAN relaxation of the stack in our DFT code, 10 runs (380 atoms): 222 to 725 s each on 16 vCPUs (AMD EPYC, Intel Xeon)."]}